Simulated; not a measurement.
{"formula": "ScCoAs", "space_group": "P-62m", "property": "electric field gradients and quadrupole couplings", "method": {"name": "r²SCAN", "program": "dft", "known_error": "In our tests on 74 crystals, none a known magnet or with a U, 83 quadrupole couplings lay typically 10% from the measured ones, but small ones can be far off, and in four salts with nearly degenerate d orbitals Fe's Mössbauer splittings were mostly 1.6 to 3 times too large."}, "notes": ["The gradients are for atoms at rest. Vzz is the tensor's principal value of largest size. A coupling is the size of eQVzz/h, for the isotope's tabulated quadrupole moment Q (Stone, IAEA, INDC(NDS)-0833, 2021). A site's number counts its element's sites in the structure's order.", "The gradients are those of the magnetic state, whose order, uneven filling of the orbitals or slight distortion can give a site a gradient or an asymmetry that the structure's symmetry forbids. Where it makes a site's atoms differ, the largest is given. An NQR line leaves out the hyperfine field of that order, which would split it.", "The remaining notes are on the crystal's structure and ground state.", "r²SCAN puts the magnetic metals Cr, Fe and Co too low in energy beside many of their compounds, so one that has been made can seem unstable, most of all where that element is among its competing phases.", "r²SCAN can give a metal moments that are too large, or that the real one lacks, and can choose the wrong order."], "caution": "Some of these results are doubtful; see the notes after them.", "values": {"sites": {"Sc": {"Vzz_1e21_V_per_m2": 0.41, "asymmetry": 0.23, "isotope": "45Sc", "quadrupole_coupling_size_MHz": 2.17, "highest_NQR_line_MHz": 0.463}, "Co": {"Vzz_1e21_V_per_m2": -0.16, "asymmetry": 0.12, "isotope": "59Co", "quadrupole_coupling_size_MHz": 1.63, "highest_NQR_line_MHz": 0.349}, "As1": {"Vzz_1e21_V_per_m2": -0.13, "asymmetry": 0.0, "Vzz_axis": "along c", "isotope": "75As", "quadrupole_coupling_size_MHz": 0.963, "highest_NQR_line_MHz": 0.482}, "As2": {"Vzz_1e21_V_per_m2": -7.11, "asymmetry": 0.0, "Vzz_axis": "along c", "isotope": "75As", "quadrupole_coupling_size_MHz": 53.5, "highest_NQR_line_MHz": 26.7}}}, "structure": {"cell": {"a": 6.469, "c": 3.754}, "sites": [["Sc", "3f", 0.412, 0, 0], ["Co", "3g", 0.7569, 0, 0.5], ["As", "1a", 0, 0, 0], ["As", "2d", "1/3", "2/3", 0.5]], "relaxed_in": "r²SCAN", "starting_structure": "a calculated one from the Alexandria database"}, "ground_state": {"method": "r²SCAN", "program": "dft", "energy_above_hull_meV_per_atom": 123, "magnetic_order": "antiferromagnetic"}, "notes_on_the_results": {"notes": ["At As1, a coarser mesh of k-points changes the gradient by 14%.", "By Löwdin's projections, As1's p orbital along the axis of Vzz holds 1.35 electrons, and the two across it 1.34 each on average; As2's p orbital along the axis of Vzz holds 1.40 electrons, and the two across it 1.36 each on average. These counts move charge from anions to cations, so they compare only between sites with like neighbours, and to about 0.03 electron. In our tests an imbalance of under 0.2 electron followed the gradient poorly.", "At Sc and Co, a coarser mesh of k-points may change the gradient by up to a quarter, or by 0.04 × 10²¹ V/m² where it is small."]}, "run_times": {"this_property": ["r²SCAN single point with electric field gradients, 2 runs (18 atoms, spin-polarised): 46 s (448 k-points) and 49 s (900 k-points) on 16 vCPUs.", "r²SCAN single point (18 atoms, 448 k-points, spin-polarised): 45 s on 16 vCPUs (AMD EPYC).", "Together these used 37 vCPU-minutes."]}}